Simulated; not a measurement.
{"material": "amorphous La₆₁Al₂₉Ba₁₀ oxide", "nominal_atomic_percent": {"Al": 11.84, "Ba": 4.08, "La": 24.9, "O": 59.18}, "how_its_cells_were_made": "The learned potential PET-MAD-S 1.6 cooled 6 melts of about 99 atoms (starting temperature 3600 to 4400 K) at 80 to 97 K/ps, with its pressure corrected to DFT's, to 45% of their starting temperature, and then to 300 K in a few ps. VASP, in r²SCAN+rVV10 without spin, then relaxed each glass's atoms and volume at 0 K. Springs kept the hot anions from pairing. So fast a quench leaves more disorder than a real glass has, and the composition may really crystallise or unmix.", "cell": "Number 5 of 6. One cell's values scatter about the glass's.", "atoms_in_the_cell": {"Al": 12, "Ba": 4, "La": 24, "O": 58}, "structure": {"method": "A learned potential's quench, last relaxed in r²SCAN+rVV10 by our DFT code.", "cubic_cell_side_angstrom": 11.663, "positions_angstrom": {"Al": [[6.78, 5.08, 10.99], [1.8, 7.2, 1.41], [10.44, 4.36, 6.17], [8.65, 9.3, 3.18], [11.11, 5.49, 1.2], [7.01, 7.6, 4.93], [3.95, 11.33, 1.02], [6.68, 7.5, 9.59], [8.54, 2.17, 5.07], [2.87, 10.82, 9.56], [9.06, 10.38, 0.73], [9.06, 7.16, 11.38]], "Ba": [[10.17, 0.38, 9.89], [7.47, 2.09, 1.07], [1.46, 5.11, 10.35], [4.16, 4.76, 1.58]], "La": [[0.53, 2.02, 0.67], [0.72, 10.11, 1.58], [8.3, 6.18, 7.34], [11.14, 7.73, 4.35], [1.23, 10.28, 6.79], [4.61, 0.93, 6.87], [0.89, 4.26, 3.8], [3.8, 8.06, 10.8], [1.18, 2.33, 7.92], [9.83, 4.25, 10.15], [5.25, 3.83, 4.77], [4.87, 4.89, 8.59], [3.88, 2.13, 10.63], [2.61, 1.0, 3.71], [5.11, 8.93, 7.09], [3.29, 8.7, 3.8], [2.03, 6.2, 6.87], [6.35, 11.35, 3.84], [10.49, 0.08, 4.01], [11.55, 8.36, 9.72], [6.3, 11.25, 10.1], [7.73, 2.38, 8.2], [8.9, 10.34, 6.84], [8.41, 5.21, 3.4]], "O": [[2.2, 0.77, 6.31], [2.43, 3.24, 0.25], [8.4, 10.36, 4.54], [3.55, 7.3, 1.49], [10.07, 6.04, 5.72], [5.8, 6.54, 10.79], [10.87, 10.1, 8.34], [6.09, 6.89, 8.05], [1.95, 9.41, 9.13], [8.65, 2.43, 10.42], [5.5, 2.01, 8.8], [5.88, 10.89, 6.09], [10.35, 9.52, 2.82], [9.54, 8.8, 0.09], [1.2, 8.16, 2.7], [9.51, 1.0, 6.02], [3.02, 3.54, 3.64], [8.16, 5.69, 0.3], [2.83, 8.63, 6.17], [7.7, 8.3, 6.42], [10.58, 5.94, 2.77], [10.58, 11.45, 0.85], [6.44, 4.13, 2.82], [10.67, 6.37, 11.37], [3.29, 6.48, 9.2], [1.22, 5.57, 1.38], [7.8, 10.18, 1.96], [1.49, 10.62, 3.83], [2.07, 0.7, 9.56], [10.74, 3.84, 0.82], [8.22, 7.67, 3.62], [0.43, 1.85, 3.09], [5.46, 8.34, 4.67], [1.43, 8.16, 11.64], [9.63, 3.56, 4.79], [9.6, 4.03, 7.67], [5.89, 9.03, 9.65], [4.19, 10.86, 8.37], [11.61, 2.78, 9.86], [4.26, 10.6, 2.6], [8.44, 7.34, 9.69], [1.41, 6.38, 4.7], [2.33, 0.38, 1.25], [3.73, 10.48, 11.12], [0.51, 4.0, 6.22], [4.81, 1.4, 4.55], [7.06, 2.68, 5.94], [5.23, 0.77, 0.51], [7.89, 0.07, 8.48], [7.35, 4.71, 9.31], [11.0, 9.89, 5.58], [8.24, 1.36, 3.54], [8.16, 11.35, 11.28], [5.62, 3.82, 11.34], [4.05, 4.95, 6.49], [7.02, 5.84, 5.24], [0.26, 6.59, 8.43], [2.83, 3.51, 8.84]]}}, "density": {"method": "The volume that VASP's r²SCAN+rVV10 gave after the learned potential's quench.", "known_error": "It was 4% from the measured density (root mean square) in 45 oxide glasses and dense films.", "g_per_cm3": 5.37}, "thermal_conductivity": {"method": "Calculated by the harmonic theory of Allen and Feldman, in r²SCAN+rVV10 without spin, by our plane-wave PAW DFT code. That relaxed the cell's atoms again at its volume, to 0.003 eV/Å, and found its force constants by perturbation theory, at 500 eV and Γ. They were interpolated to 4×4×4 wavevectors, with the long-ranged forces of the Born charges. A mode's diffusivity sums its couplings to the others by the heat flux, and we gave that sum's delta function a Gaussian's standard deviation of 0.92 meV, which is four spacings of the lower half of the modes. The modes have Bose–Einstein statistics, and the structure is frozen at every temperature. Anharmonicity, the long free paths of sound waves, any electrons' heat and a film's interfaces are left out.", "known_error": "It usually reads low, and it failed its check on films. For about 55 bulk oxide glasses at room temperature, it gave a median 0.8 of the measured value, and 0.65 to 1.1 for eight in ten. About a quarter of those were measured as diffusivities, which we multiplied by our own heat capacities. For 19 oxide and nitride films the median was 0.8 too, but that range was 0.5 to 1.6, and it predicted the changes between one laboratory's films no better than assuming none. In–Zn and In–Ga–Zn oxides read 0.45 to 0.75, and no oxide of Hf or Zr could be checked. Other temperatures are nearly unchecked, and the cold values can be much lower still, as Si₃N₄'s was at 100 K.", "cautions": ["Some of these results are doubtful; see the notes after them."], "at_300_k_w_per_m_k": 0.682, "along_x_y_and_z_at_300_k_w_per_m_k": [0.683, 0.698, 0.664], "by_temperature_w_per_m_k": {"100 K": 0.384, "150 K": 0.508, "200 K": 0.59, "250 K": 0.645, "300 K": 0.682, "400 K": 0.726, "500 K": 0.749, "600 K": 0.763}, "notes_on_the_results": {"cautions": ["In this cell, some interpolated modes away from Γ are imaginary, and are left out."]}}, "dielectric_response": {"method": "Perturbation theory in r²SCAN+rVV10 by our DFT code, on a shifted 2×2×2 mesh, with the ions' part from the harmonic modes at Γ. One soft mode can dominate that part in a cell.", "known_error": "These weren't themselves checked against measurements. In 356 oxide cells both constants were a median 2% above those of a method in VASP, whose static constant erred by about 25% against measured oxides. That one was 1.6 to 1.8 times too high for five of nine films with much La or Zr, and only 0.4 to 0.6 of the four highest measured constants, those of Nb₂O₅, SrTa₂O₆, LaLuO₃ and a bismuth borate.", "electronic_dielectric_constant": 3.76, "static_dielectric_constant": 21.4, "mean_born_charges_e": {"Al": 2.6, "Ba": 2.68, "La": 3.95, "O": -2.36}}, "run_times": ["r²SCAN+rVV10 relaxation, perturbation theory with a field and Allen–Feldman sums in our DFT code (98 atoms): 483 s on 16 vCPUs (AMD EPYC)."]}